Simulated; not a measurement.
{"formula": "PtAlSi", "space_group": "F-43m", "property": "relaxed structure and formation energy", "method": {"name": "r²SCAN", "program": "dft", "known_error": "On alloys and other crystals with few anions or none in our tests, it missed measured formation enthalpies by 0.05 eV per atom and volumes by 1.5% on average. Its competing phases and elements may have used any of our builds. Put on one zero, their energies agreed within 0.13 meV per atom in nine of ten, but about one magnetic run in fifty ended in another state."}, "notes": ["A learned potential took the relaxation's first steps, and DFT finished it. No distortion of lower symmetry was looked for, except any that an order of spins or orbitals brings, so the crystal may be unstable against one.", "The values with spin–orbit coupling rest on a further run, with no atom moved. All the others leave it out.", "The hull is built from a list of measured and predicted phases of these elements, in the same method. Most of those were relaxed by a learned potential and then loosely by DFT, which in a few left the potential's cell as it was.", "In our tests the cohesive energies of 22 transition metals missed by 0.4 eV per atom on average, and a compound carries its elements' errors in proportion.", "The states at the Fermi level are averaged over about 0.1 eV.", "The formation energy is relative to fcc Pt, fcc Al and diamond Si.", "Our list of phases has no other structure of this formula, so none was compared."], "values": {"formation_energy_eV_per_atom": -0.796, "energy_above_hull_meV_per_atom": 0, "cohesive_energy_eV_per_atom": 5.44, "band_gap_eV": 0.0, "states_at_fermi_level_per_eV_per_atom": 0.3, "unenhanced_sommerfeld_coefficient_mJ_per_K2_per_mol_of_atoms": 0.71, "density_g_per_cm3": 8.52, "volume_Å3_per_atom": 16.25, "magnetic_order": "none", "formation_energy_with_spin_orbit_eV_per_atom": -0.798, "band_gap_with_spin_orbit_eV": 0.0, "states_at_fermi_level_with_spin_orbit_per_eV_per_atom": 0.3, "dimensions_of_bonding": 3, "is_polar": false, "nearest_neighbours_Å": {"Pt–Al": 2.51, "Pt–Si": 2.51}, "neighbours": {"Pt": "4 Al at 2.51 Å and 4 Si at 2.51 Å", "Al": "4 Pt at 2.51 Å and 6 Si at 2.90 Å", "Si": "4 Pt at 2.51 Å and 6 Al at 2.90 Å"}, "lowest_mixture_of_other_formulas": [{"formula": "Pt2Al3", "space_group": "P-3m1", "share_of_atoms": 0.476, "formation_energy_eV_per_atom": -1.083, "structure_is_from": "the Materials Project"}, {"formula": "Pt3AlSi5", "space_group": "C2/c", "share_of_atoms": 0.429, "formation_energy_eV_per_atom": -0.584, "structure_is_by_analogy": true}, {"formula": "Si", "share_of_atoms": 0.095}], "energy_above_that_mixture_meV_per_atom": -30}, "structure": {"cell": {"a": 5.799}, "sites": [["Pt", "4a", 0, 0, 0], ["Al", "4c", 0.25, 0.25, 0.25], ["Si", "4d", 0.75, 0.75, 0.75]], "relaxed_in": "r²SCAN", "before_relaxation": {"source": "a calculated one from the Alexandria database", "space_group": "F-43m", "cell": {"a": 5.838}, "sites": [["Pt", "4a", 0, 0, 0], ["Al", "4c", 0.25, 0.25, 0.25], ["Si", "4d", 0.75, 0.75, 0.75]]}}, "notes_on_the_results": {"notes": ["The relaxed crystal is itself among the listed phases, one from Alexandria.", "No lower state came from starting with parallel spins."]}, "run_times": {"relaxation_and_ground_state": ["The learned potential PET-MAD, first guess at the structure, which DFT may not use (3 atoms): 8 s on 4 vCPUs (AMD EPYC).", "r²SCAN single point, 4 runs (3 atoms): from 4 s (9×9×9 k-mesh, light settings) to 6 s (9×9×9 k-mesh, spin-polarised, light settings) on 4 vCPUs (AMD EPYC), summing to 20 s.", "r²SCAN relaxation, 2 runs (3 atoms): 7 s (9×9×9 k-mesh, 5 steps) and 11 s (16×16×16 k-mesh, 4 steps) on 4 vCPUs (AMD EPYC).", "r²SCAN single point with band energies (3 atoms, 1,024 k-points, bands at 145 k-points): 7 s on 4 vCPUs (AMD EPYC).", "r²SCAN single point with density of states (3 atoms, 14×14×14 k-mesh): 8 s on 4 vCPUs (AMD EPYC).", "r²SCAN+SOC single point with density of states (3 atoms, 14×14×14 k-mesh): 15 s on 4 vCPUs (AMD EPYC).", "Together these used 5.1 vCPU-minutes."]}}